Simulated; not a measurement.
{"formula": "Mg2VN3", "space_group": "C2/c", "property": "dielectric response", "method": {"name": "r²SCAN perturbation theory, at 0 K", "program": "dft", "known_error": "In our tests against measurements, in r²SCAN, electronic permittivities over 5, in transition metals' compounds, were typically 16% too high (12 crystals)."}, "notes": ["In our tests on crystals that have gaps under 1.5 eV and no Pb or Bi, the electronic permittivity was up to 40% off.", "The indices and the reflectance, at normal incidence, hold well below the gap and above the vibrations, and the polarisability is by Clausius and Mossotti's relation. A single permittivity is a mean over directions, and the single index and the reflectance follow from the mean electronic permittivity. The principal indices are listed lowest first, and the birefringence is their spread.", "Tensors have x along a and y in the plane of a and b, and a Born tensor is that of the atom at its site's listed position, with a row for each direction of the field. An element's sites are numbered in the structure's order.", "The listed frequencies are harmonic, at Γ and transverse, with each degenerate set given once, and a negative one is imaginary. Stability away from Γ wasn't calculated."], "caution": "Some of these results are doubtful; see the notes after them.", "values": {"static_permittivity": null, "electronic_permittivity": 7.78, "ionic_permittivity": null, "refractive_index": 2.79, "principal_refractive_indices": [2.49, 2.58, 3.239], "birefringence": 0.749, "reflectance_below_the_gap": 0.223, "electronic_polarisability_Å3_per_formula_unit": 11.1, "static_permittivity_tensor": null, "electronic_permittivity_tensor": [[7.11, 0, -1.75], [0, 6.66, 0], [-1.75, 0, 9.58]], "born_charges_e": [{"site": "Mg", "mean": 2.11, "tensor": [[2.4, -0.41, 0.08], [-0.49, 2.13, 0.77], [0.22, -0.38, 1.8]]}, {"site": "V", "mean": 5.13, "tensor": [[4.0, 0, -2.4], [0, 3.79, 0], [-2.15, 0, 7.59]]}, {"site": "N1", "mean": -2.85, "tensor": [[-2.34, 0, 0.27], [0, -4.63, 0], [0.67, 0, -1.57]]}, {"site": "N2", "mean": -3.25, "tensor": [[-3.23, 0.09, 0.99], [0.22, -1.71, 0.85], [0.52, 1.69, -4.81]]}], "infrared_active_frequencies_cm-1": [-245, 277, 287, 320, 375, 390, 402, 402, 472, 505, 561, 567, 634, 706, 783], "permittivity_that_each_adds": null, "other_optical_frequencies_cm-1": [-68, 255, 279, 287, 309, 339, 366, 402, 407, 441, 447, 513, 526, 561, 617, 705, 707, 815], "highest_polar_longitudinal_frequency_cm-1": 873}, "structure": {"cell": {"a": 9.304, "b": 5.967, "c": 5.461, "beta": 118.22}, "sites": [["Mg", "8f", 0.1669, 0.0834, 0.0819], ["V", "4e", 0, 0.4157, 0.25], ["N", "4e", 0, 0.117, 0.25], ["N", "8f", 0.1505, 0.4347, 0.0602]], "relaxed_in": "r²SCAN", "starting_structure": "a guess, made by putting other elements into another crystal's structure, and relaxing or resizing it with learned potentials"}, "ground_state": {"method": "r²SCAN", "program": "dft", "energy_above_hull_meV_per_atom": 21, "magnetic_order": "none"}, "notes_on_the_results": {"notes": ["The least direct gap is only 1.06 eV in r²SCAN, whose gaps are usually too narrow, so the electronic permittivity and the figures that grow with it may be too large. In our tests r²SCAN's ε∞ was 7% above measurement in GaAs, but 29% in Cu₂O, whose band edge has d states.", "The static permittivity is too unsure to count as a result. A vibration at Γ is imaginary, at 245i cm⁻¹, so in r²SCAN the crystal would distort, unless zero-point motion or heat holds it. The ions' response holds only at a minimum. Moving the atoms along the vibration at 245i cm⁻¹ would lower the space group to Cc. From the electrons and the real vibrations alone, the static permittivity would be 12.9 along b, and from 13.3 to 21.7 in the plane of a and c, with a mean of 15.9. That leaves out a polar vibration that came out imaginary or at zero, so a real crystal's value may be far higher for a field along that vibration's dipole.", "The lowest optical vibration's kinetic energy is 54% V and 39% N, and the highest one's 92% N.", "By site, the lowest vibration's kinetic energy is 54% V and 34% N2.", "The structure's symmetry forbids piezoelectricity.", "The remaining notes are on the crystal's structure and ground state.", "The crystal lies 21 meV per atom above another structure of this formula, one from the Materials Project in space group Cmc2_1.", "At its size, the gap in r²SCAN is typically 20 to 40% too narrow, by our tests, and can be under half the real one."]}, "run_times": {"this_property": ["r²SCAN DFPT Γ-point phonons, permittivity and Born charges with their ground state (12 atoms, 180 k-points, further k-points of its own for the field's response): 72 s on 16 vCPUs (Intel Xeon)."]}}